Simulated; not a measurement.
{"formula": "YMgPd4Ga2", "space_group": "R-3m", "property": "optical response and colour of a metal", "method": {"name": "r²SCAN", "program": "dft", "known_error": "In our tests on 21 metals, its reflectance near 633 nm missed the measured one by 4 percentage points in the median, but by 19 to 28 in copper, TiN and AuAl₂, and in an earlier test by 38 in VN."}, "notes": ["The spectrum is that of independent particles, without local fields or spin–orbit coupling. The free electrons' damping isn't calculated, but taken as 0.1 eV. The transitions between bands are smeared by 0.1 eV, and their lifetimes, which would smooth peaks and dips, are left out.", "A reflectance is a flat surface's at normal incidence, and the colour is that of its mirror reflection in daylight. They and ε are means over polarisations. The film is free-standing and has that mean ε, and the sunlight is AM1.5G. The sphere is far smaller than the wavelength, and a value for a range is a mean over photon energy. The dip is the lowest clear local minimum from 390 to 750 nm, and its place is only rough.", "The lowest plasmon is taken as the first energy at which ε₁ rises through zero with an ε₂ under 2, or under 5 if that zero is sharp. The strongest peak of energy loss can lie far higher. Over 8 eV ε₁ often grazes zero, so the plasmon can be many eV wide, and another zero could have counted. Its energy hasn't been tested against measurement."], "values": {"unscreened_plasma_energy_of_free_electrons_eV": 6.15, "least_unscreened_plasma_energy_over_polarisations_eV": 5.43, "polarisation_of_plasmon_and_onset": "across c", "lowest_plasmon_eV": 13.0, "interband_onset_eV": null, "reflectance_percent": {"450 nm": 37, "550 nm": 55, "633 nm": 73, "650 nm": 75}, "permittivity_at_633_nm": {"ε1": -9.3, "ε2": 6.9}, "dip_in_reflectance": {"wavelength_nm": 470, "reflectance_percent": 35}, "interband_ε2": {"0.5 eV": 51, "0.75 eV": 28, "1 eV": 17, "1.25 eV": 17, "1.5 eV": 13, "2 eV": 6.2, "3 eV": 7.4, "5 eV": 6.9}, "plasmonic_quality_−ε1/ε2_at_633_nm": 1.4, "colour_CIELAB": {"L*": 80, "a*": 8, "b*": 21, "C*": 22}, "sunlight_absorbed_by_an_opaque_piece_percent": 31, "daylight_through_a_10_nm_film_percent": 51, "width_of_hyperbolic_range_eV": 0.0, "absorption_of_a_small_sphere_in_water_um2_per_um3": {"400 to 700 nm": 31, "700 to 1350 nm": 3.6}, "mean_interband_ε2_from_800_to_2500_nm": 22}, "structure": {"cell": {"a": 4.384, "c": 24.097}, "sites": [["Y", "3a", 0, 0, 0], ["Mg", "3b", 0, 0, 0.5], ["Pd", "6c", 0, 0, 0.1273], ["Pd", "6c", 0, 0, 0.395], ["Ga", "6c", 0, 0, 0.2435]], "relaxed_in": "r²SCAN", "starting_structure": "a calculated one from the Alexandria database"}, "ground_state": {"method": "r²SCAN", "program": "dft", "energy_above_hull_meV_per_atom": 59, "magnetic_order": "none"}, "notes_on_the_results": {"notes": ["The free electrons' plasma energy is 6.15 eV (6.5 across c and 5.4 along c). The plasmon is given for light polarised across c, where the crystal conducts best. That polarisation's ε₁ first rises through zero at 2.56 eV, but with an ε₂ of 5.1 that is too damped to count as a plasmon. The lowest zero that is sharp, or has little loss, is the plasmon at 13.00 eV.", "Up to 8 eV, the mean ε₂ of the transitions between bands has a local peak of 9.3 at 4.1 eV. For light polarised across c, the ε₂ of the transitions between bands is already over 1 at 0.3 eV, the lowest energy that is looked at, so no onset is given. A clear window, in which it stays under 1 just above the plasmon, is looked for only where the plasmon lies under 5 eV.", "At 633 nm, depending on the polarisation, it reflects 74% across c and 70% along c, a contrast of 4 points.", "Between 0.5 and 5 eV, a small sphere of it in water absorbs with its most prominent peak at 2.35 eV, where its cross-section for each volume is 43 μm² per μm³ and ε is −2.5 + 4.8i for the polarisation that absorbs most. By 5 eV that cross-section has risen further, to 69. The sphere's plasmon needs ε₁ near −3.5 and a small ε₂.", "From 2.56 eV to 3.69 eV, ε₁ is negative for one polarisation and positive for another, and that is the widest of several such stretches. But to count as hyperbolic it has to be larger in size than ε₂ in both, and no such range is 0.05 eV wide. Within that stretch it comes nearest at 2.80 eV, where ε is 1.8 + 6.9i across c and −3.8 + 9.3i along c."]}, "run_times": {"this_property": ["r²SCAN single point with independent-particle optics (8 atoms, 500 k-points, 127 bands, k·p interpolation between the k-points): 92 s on 4 vCPUs (AMD EPYC)."]}}